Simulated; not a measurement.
{"formula": "Cu2CdGeTe4", "space_group": "I-42m", "property": "point defect", "of": {"defect": "F on Te's site"}, "method": {"name": "HSE06 supercell at one k-point, with the atoms held where r²SCAN+rVV10 left them after a search in PBEsol, and corrected for its size", "program": "VASP 6.6.1, with our DFT code for the band gap and the permittivities, and pydefect 0.10.1 for the correction", "known_error": "Twenty donors' levels were 0.13 eV from measured ones on average, but the eight deeper than 0.1 eV were 0.3 off and the worst 1.2."}, "notes": ["Charges from +1 to −1 were calculated, in a supercell of 48 atoms whose images lie 11.4 Å apart. There, at one mean-value k-point, away from Γ, VASP relaxed eight defect structures with PBEsol, and then, with r²SCAN+rVV10, the best at each charge that the defect held. A relaxation stops, often at its first step in the second functional, once it is predicted to gain under 4 meV more in the first or 8 meV in the second, and that gain is counted. One that runs out of steps may have up to 50 meV left. The size correction (after Kumagai and Oba) uses a static permittivity of 13.0 to 13.9 by axis, from our DFT code's perturbation theory with r²SCAN. That functional gives this crystal a direct gap of only 0.22 eV, so the permittivity is a rough one, from a coarse k-mesh that avoids the points of high symmetry.", "Only the nearest neighbours are listed, so longer bonds may be left out.", "The remaining notes are on the crystal's structure and ground state.", "r²SCAN+rVV10 puts Cu's and Ag's filled d levels too high, so such a compound's gap is typically 0.6 to 1.1 eV too narrow, and can close.", "With spin–orbit coupling a gap in r²SCAN+rVV10 is usually too narrow, so it needn't be nearer the real one than the gap without."], "caution": "Some of these results are doubtful; see the notes after them.", "structure": {"cell": {"a": 6.151, "c": 11.914}, "sites": [["Cu", "4d", 0, 0.5, 0.25], ["Cd", "2a", 0, 0, 0], ["Ge", "2b", 0, 0, 0.5], ["Te", "8i", 0.2359, 0.2359, 0.3623]], "relaxed_in": "r²SCAN+rVV10", "starting_structure": "a calculated one from the Materials Project"}, "values": {"host_band_gap_eV": 0.68}, "ground_state": {"method": "r²SCAN+rVV10", "program": "our DFT code", "energy_above_hull_meV_per_atom": 13, "magnetic_order": "none"}, "notes_on_the_results": {"notes": ["VASP then ran HSE06 on two of the defect's structures and on the perfect cell, with the atoms held. Those are the states that were stable in r²SCAN or might become so, and the hybrid hasn't tested any other charge. The valence-band top is the perfect cell's highest level, moved by r²SCAN's step from its k-point to the true top, and the gap of 0.7 eV is HSE06's by our DFT code. Spin–orbit coupling is left out, and may narrow that gap by up to a few tenths of an eV.", "As the Fermi level rises through the gap, the defect's charge seems to go from 0 to −1. (0/−1) isn't settled, and came out shallow: no deeper state of its hole was found, and a hydrogen-like model with a calculated band mass of 0.49 free-electron masses binds it by roughly 0.037 eV. No positive state was found to be stable in the gap.", "Counting from the valence-band top, the study from r²SCAN+rVV10's energies, in the same gap, has (0/−1) shallow, about 0.037 eV from the valence-band top by a hydrogen-like model. Not all of that study's levels are settled.", "At a charge of −1, it has 1 Cu at 2.05 Å, 1 Cd at 2.19 Å and 1 Ge at 2.75 Å, where Te had 2 Cu at 2.56 Å, 1 Ge at 2.63 Å and 1 Cd at 2.82 Å (of which 1 Cu is now 3.76 Å away), and lies 1.0 Å off the site.", "In HSE06 some of the charge is in a band at a charge of 0, so that state is left out.", "These further numbers aren't settled. A state at a charge of 0 isn't counted, since some of the charge is in a band. If it is counted, then by HSE06's own states, at 0 and −1, (0/−1) lies 0.07 eV above the valence-band top. The energy of so spread a hole depends on the cell. At its one k-point, the perfect crystal's highest filled level lies 0.14 eV below the valence-band top, and the hole gains up to 0.10 eV by exchange with itself.", "The study in r²SCAN has this doubt. By a count of its electrons it could be a donor, but no run at a positive charge gave a state that is counted. r²SCAN's valence band lies above HSE06's, and may cover a donor level. So any level near that band may be wrong, and a positive charge may be stable."]}, "run_times": {"this_property": ["Our DFT code, r²SCAN single point, 2 runs (8 atoms): 18 s (75 k-points) and 19 s (200 k-points) on 4 vCPUs (Intel Xeon).", "Our DFT code, r²SCAN single point with band energies, 5 runs (8 atoms): from 10 s (5×5×5 k-mesh, bands at 7 k-points) to 24 s (75 k-points, bands at 4 k-points) on 4 vCPUs, summing to 88 s.", "Our DFT code, HSE06 single point with band energies, 2 runs (8 atoms, 75 k-points): 49 s (bands at 3 k-points) and 61 s (bands at 1 k-point) on 16 vCPUs.", "Our DFT code, HSE06 single point (8 atoms, 75 k-points): 29 s on 16 vCPUs (AMD EPYC).", "Our DFT code, r²SCAN DFPT permittivity and Born charges with their ground state (8 atoms, 32 k-points): 5.6 min on 4 vCPUs (AMD EPYC 9R45).", "Our DFT code, r²SCAN DFPT Γ-point phonons with their ground state (8 atoms, 32 k-points): 66 min on 4 vCPUs (AMD EPYC 7R43).", "pydefect, finite-size charge corrections, 8 runs: 2 s each on 4 vCPUs (Intel Xeon), summing to 16 s.", "Its runs, timed or not, include those on the perfect crystal, and the semilocal search for the defect's structures."]}}